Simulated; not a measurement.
{"formula": "AlSe", "space_group": "P6_3/mmc", "property": "effective masses", "method": {"name": "r²SCAN+rVV10 without spin–orbit coupling or phonons, as the bare bands' conductivity masses, averaged over each edge's carriers at 300 K", "program": "The DFT code and BoltzTraP2 26.3.1", "known_error": "In our tests against HSE06 with spin–orbit coupling, r²SCAN's mean masses were 8% off for the electrons of 12 semiconductors and 13% off for the holes of nine, which were mostly too light."}, "notes": ["A carrier's mass is the harmonic mean over directions.", "The distance to the next band is the least at one k-point, among the states within 0.1 eV of the edge.", "The remaining notes are on the crystal's structure and ground state.", "The gap in r²SCAN+rVV10 is typically 20 to 30% too narrow, by our tests."], "structure": {"cell": {"a": 3.746, "c": 16.481}, "sites": [["Al", "4f", "1/3", "2/3", 0.1718], ["Se", "4f", "1/3", "2/3", 0.6023]], "relaxed_in": "r²SCAN+rVV10", "starting_structure": "a calculated one from the Alexandria database"}, "values": {"electron_mass_mₑ": 0.49, "electron_masses_by_direction_mₑ": {"in the ab plane": 0.47, "along c": 0.52}, "electron_density_of_states_mass_mₑ": 1.2, "effective_density_of_conduction_states_at_300_K_per_cm3": 3.4e+19, "conduction_bottom_at": "M", "distance_to_the_next_conduction_band_eV": 0.33, "hole_mass_mₑ": 0.55, "hole_masses_by_direction_mₑ": {"in the ab plane": 3.2, "along c": 0.21}, "hole_density_of_states_mass_mₑ": 1.5, "effective_density_of_valence_states_at_300_K_per_cm3": 4.6e+19, "valence_top_at": "Γ", "distance_to_the_next_valence_band_eV": 0.88}, "ground_state": {"method": "r²SCAN+rVV10", "program": "dft", "energy_above_hull_meV_per_atom": 11, "magnetic_order": "none"}, "run_times": {"this_property": ["r²SCAN+rVV10 single point with band energies (8 atoms, 72 k-points, bands at 32 k-points): 8 s on 4 vCPUs (AMD EPYC).", "r²SCAN+rVV10 single point with band energies, 5 runs (8 atoms, 72 k-points): from 7 s (bands at 124 k-points) to 12 s (bands at 320 k-points) on 16 vCPUs, summing to 42 s.", "BoltzTraP2, band interpolation and Boltzmann transport (8 atoms, 3 bands, 505 irreducible k-points): 31 s on 4 vCPUs (Intel Xeon).", "Together these used 14 vCPU-minutes."]}}